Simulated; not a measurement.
{"material": "amorphous Zr₆₇W₂₈Al₅", "nominal_atomic_percent": {"Al": 5.0, "W": 28.0, "Zr": 67.0}, "how_its_cells_were_made": "The learned potential PET-MAD-S 1.6 cooled 6 melts of about 100 atoms (starting temperature 2700 to 2900 K) at 29 to 32 K/ps, with its pressure corrected to DFT's, to 45% of their starting temperature, and then to 300 K in a few ps. VASP, in r²SCAN at one k-point, without spin, then relaxed each glass's atoms and volume at 0 K. So fast a quench leaves more disorder than a real glass has, and the composition may really crystallise or unmix.", "cell": "Number 6 of 6. One cell's values scatter about the glass's.", "atoms_in_the_cell": {"Al": 6, "W": 28, "Zr": 68}, "structure": {"method": "A learned potential's quench, relaxed in r²SCAN by VASP.", "cubic_cell_side_angstrom": 12.838, "positions_angstrom": {"Al": [[8.61, 0.72, 0.27], [7.19, 6.37, 9.81], [6.9, 10.08, 11.07], [2.22, 2.03, 8.96], [1.42, 12.18, 12.55], [11.73, 11.94, 3.56]], "W": [[3.78, 10.3, 5.44], [10.93, 4.71, 0.44], [12.36, 2.4, 9.58], [1.6, 7.79, 11.92], [9.79, 9.41, 10.25], [3.83, 10.02, 2.6], [8.0, 2.8, 3.97], [3.53, 5.17, 12.02], [6.01, 9.18, 0.98], [8.06, 8.45, 2.84], [7.7, 8.39, 5.71], [9.87, 7.03, 9.59], [3.27, 1.91, 3.2], [6.31, 12.04, 9.25], [10.73, 0.59, 8.35], [2.76, 7.72, 9.59], [8.06, 1.05, 8.4], [7.52, 3.28, 6.44], [11.63, 10.83, 8.91], [6.0, 5.65, 6.87], [3.3, 11.84, 7.54], [4.44, 12.69, 4.65], [1.79, 3.72, 4.65], [9.88, 7.36, 4.77], [4.62, 5.81, 9.31], [4.14, 3.18, 10.36], [11.63, 11.38, 6.25], [0.28, 5.86, 4.61]], "Zr": [[9.69, 6.23, 2.15], [1.6, 11.64, 4.55], [1.54, 10.64, 10.0], [0.09, 7.04, 2.0], [6.85, 3.69, 9.05], [8.95, 5.03, 11.51], [6.19, 1.2, 2.38], [10.58, 2.03, 2.65], [9.98, 3.36, 7.88], [3.36, 9.96, 12.36], [12.63, 3.94, 2.54], [8.26, 3.44, 1.23], [5.94, 11.84, 0.12], [10.5, 8.81, 7.23], [1.09, 10.09, 1.72], [9.37, 10.41, 4.73], [0.32, 3.57, 7.11], [12.74, 7.93, 9.52], [10.39, 4.34, 4.83], [3.49, 12.44, 1.69], [8.74, 10.58, 0.61], [11.53, 4.85, 10.06], [3.69, 4.1, 7.39], [7.46, 8.81, 8.64], [0.81, 1.03, 2.02], [5.38, 8.02, 3.85], [12.36, 0.08, 10.68], [0.62, 12.81, 7.69], [12.34, 8.92, 4.66], [2.63, 1.48, 6.08], [3.41, 7.48, 1.29], [1.66, 2.33, 11.82], [5.04, 1.33, 7.99], [6.4, 10.89, 3.44], [3.85, 5.65, 4.67], [1.31, 9.69, 7.19], [4.21, 2.28, 0.33], [12.64, 1.59, 4.93], [7.0, 0.45, 5.58], [9.83, 1.01, 5.76], [7.41, 5.63, 4.31], [8.91, 11.33, 7.61], [5.22, 2.89, 4.97], [3.69, 0.04, 10.65], [1.77, 6.48, 6.95], [6.52, 1.41, 11.09], [1.71, 4.97, 9.66], [4.45, 7.97, 6.97], [9.12, 12.06, 10.68], [8.26, 7.91, 12.25], [2.22, 8.17, 4.23], [5.37, 4.22, 2.29], [12.07, 10.0, 11.95], [6.5, 6.52, 1.32], [8.88, 12.68, 2.96], [6.14, 4.51, 11.91], [11.21, 12.3, 0.67], [8.64, 6.08, 7.21], [11.6, 2.31, 12.63], [0.71, 5.14, 12.47], [6.12, 10.68, 6.66], [4.4, 10.04, 9.3], [2.5, 4.66, 1.97], [11.27, 7.27, 12.24], [10.79, 9.31, 2.1], [9.48, 2.19, 10.67], [5.13, 7.66, 11.39], [11.64, 6.23, 7.0]]}}, "density": {"method": "The volume that VASP's r²SCAN gave after the learned potential's quench.", "known_error": "Against 31 measured amorphous metals it was 3% high on average, and its root-mean-square error in a change was 9%.", "g_per_cm3": 9.03}, "resistivity": {"method": "Calculated by the Kubo–Greenwood formula, in r²SCAN without spin, by our plane-wave PAW DFT code, at 500 eV on a shifted 3×3×3 mesh. The formula's delta function is broadened to a half-width of 0.1 eV at 1/e of its height. The conductivity is averaged over the axes. The structure is VASP's relaxed one, with no thermal motion, so the temperature enters only by the Fermi function. Spin–orbit coupling, localisation beyond the cell, and a real sample's impurities, voids and surfaces are left out.", "known_error": "It narrowly missed our bar on 93 measured amorphous metals with under 40% of Mn, Fe and Co. It was about 10% low on average, and the root-mean-square error of the logarithm was 26% (32% among films), against 53% for one constant. By a split made afterwards, the 71 that are based on transition metals give 21% against 28%, with 83% of clearly different pairs in the right order, where our bar is 85%. All ten that measure over 300 µΩ cm came out at 0.4 to 0.7 of that. Only one of the 93 held nitrogen, and none was a boride or phosphide of an early transition metal.", "at_300_k_microohm_cm": 146.0, "at_other_broadenings_microohm_cm": {"0.05 eV": 152.0, "0.2 eV": 141.0, "0.4 eV": 137.0}, "notes_on_the_results": {"cautions": ["Among the checked alloys that were calculated at 100 to 200 µΩ cm, one constant did as well as this method (22%), so a small difference from another such alloy may not be real."]}}, "density_of_states": {"method": "Our sums over the same levels, in r²SCAN without spin, by our plane-wave PAW DFT code, each broadened by exp(−x²/s²) with s = 0.15 eV, and counting both spins.", "known_error": "It wasn't checked against measurements. A measured Sommerfeld coefficient is larger than the bare one, by the electrons' coupling to vibrations and spins.", "at_the_fermi_level_per_ev_and_atom": 0.96}, "run_times": ["r²SCAN ground state and Kubo–Greenwood sums in our DFT code (102 atoms): 416 s on 16 vCPUs (AMD EPYC)."]}